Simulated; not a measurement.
{"formula": "Cs2LiPO4", "space_group": "Cmc2_1", "property": "second-order optical susceptibility", "method": {"name": "r²SCAN perturbation theory to third order, for the electrons at low frequency with the ions held", "program": "The DFT code, with our own scripts for the figures over directions", "known_error": "In our tests on 17 crystals with gaps over 1.5 eV in r²SCAN, a main entry was typically 15% from the one measured with infrared light and at worst 3 times it, in NaNO₂, and small entries were far rougher."}, "notes": ["The response has local fields but no excitons, and keeps r²SCAN's own gap, which is about 5.4 eV on its k-mesh, though a mesh can miss the band edges.", "d is half of χ⁽²⁾, in Voigt's notation with x, y and z along a, b and c. Symmetry, and Kleinman's at low frequency, gives the entries that aren't listed, and all change sign in the inverted crystal.", "A powder's d is Kurtz and Perry's root mean square over orientations, which ignores phase matching. The largest d is a size, without its sign.", "Miller's ratio is the powder's d over the cube of the mean linear susceptibility.", "The remaining notes are on the crystal's structure and ground state.", "The gap in r²SCAN is typically 20 to 30% too narrow, by our tests."], "structure": {"cell": {"a": 5.831, "b": 12.094, "c": 8.043}, "sites": [["Cs", "4a", 0, 0.0746, 0], ["Cs", "4a", 0, 0.3962, 0.1411], ["Li", "4a", 0, 0.209, 0.4114], ["P", "4a", 0, 0.2957, 0.697], ["O", "4a", 0, 0.1705, 0.6522], ["O", "4a", 0, 0.358, 0.5282], ["O", "8b", 0.2177, 0.3253, 0.7976]], "relaxed_in": "r²SCAN", "starting_structure": "a calculated one from the Open Quantum Materials Database"}, "values": {"powder_d_pm_per_V": 1.18, "largest_d_with_pump_and_harmonic_polarised_alike_pm_per_V": 1.71, "light_polarised_for_that_d": "along c", "d_pm_per_V": {"d33": -1.71, "d31": 1.55, "d32": -0.63}, "refractive_indices_for_light_polarised": {"along a": 1.638, "along b": 1.627, "along c": 1.621}, "miller_ratio_pm_per_V": 0.261}, "ground_state": {"method": "r²SCAN", "program": "dft", "energy_above_hull_meV_per_atom": 0, "magnetic_order": "none"}, "run_times": {"this_property": ["r²SCAN DFPT Raman tensors and χ⁽²⁾ with their ground state (16 atoms, 18 k-points, 48-point k-mesh for the density and further k-points of its own for the field's response): 41 s on 16 vCPUs (AMD EPYC)."]}}